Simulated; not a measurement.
{"formula": "C8H18I4Si2", "space_group": "P-1", "property": "spin–orbit splittings at the band edges", "method": {"name": "r²SCAN with spin–orbit coupling", "program": "dft", "known_error": "In our tests on 11 semiconductors with no atom heavier than tellurium, r²SCAN's split-off energies were typically 5% under the measured ones (in Carrier and Wei, arXiv:cond-mat/0403409), while its gaps are usually too narrow, and its spin splittings have had only one test against measurement (Sakano et al., arXiv:1205.3005)."}, "notes": ["The bands, and so the gap, were made self-consistent with spin–orbit coupling, with no atom moved.", "The crystal has an inversion, which with time reversal keeps every level twofold, so no band's spins are split.", "Coordinates of k are in the reciprocal axes of the conventional cell.", "The remaining notes are on the crystal's structure and ground state.", "In a crystal of molecules, the gap in r²SCAN+rVV10 was typically 35 to 45% narrower than by G₀W₀ in our tests."], "structure": {"cell": {"a": 7.658, "b": 7.988, "c": 8.704, "alpha": 100.56, "beta": 106.51, "gamma": 115.08}, "sites": [["Si", "2i", 0.023, 0.0567, 0.1438], ["C", "2i", 0.0768, 0.3168, 0.2451], ["C", "2i", 0.1252, 0.3578, 0.4357], ["C", "2i", 0.1147, 0.6634, 0.8407], ["C", "2i", 0.2682, 0.4659, 0.2245], ["H", "2i", 0.0084, 0.7428, 0.5426], ["H", "2i", 0.0777, 0.5129, 0.7788], ["H", "2i", 0.1527, 0.6881, 0.9765], ["H", "2i", 0.1615, 0.5086, 0.4941], ["H", "2i", 0.2617, 0.3465, 0.5022], ["H", "2i", 0.2555, 0.7653, 0.828], ["H", "2i", 0.235, 0.4515, 0.0907], ["H", "2i", 0.3085, 0.615, 0.2945], ["H", "2i", 0.4066, 0.451, 0.2761], ["I", "2i", 0.2945, 0.181, 0.8321], ["I", "2i", 0.3287, 0.0329, 0.3101]], "relaxed_in": "r²SCAN+rVV10", "starting_structure": "a measured one from the Crystallography Open Database"}, "values": {"r²SCAN_gap_without_the_coupling_eV": 3.26, "r²SCAN_gap_with_the_coupling_eV": 3.18, "valence_top_at": "zone-boundary point k = (0, 0.5, −0.5)", "conduction_bottom_at": "zone-boundary point k = (0, 0.5, −0.5)", "valence_spin_splitting_meV": 0, "valence_spin_splitting_coefficient_α_eV_Å": 0, "conduction_spin_splitting_meV": 0, "conduction_spin_splitting_coefficient_α_eV_Å": 0}, "ground_state": {"method": "r²SCAN+rVV10", "program": "dft", "energy_above_hull_meV_per_atom": 42, "magnetic_order": "none"}, "notes_on_the_results": {"notes": ["Without the coupling, neither edge is a threefold level that lies clear of the other bands, so no split-off energy is given."]}, "run_times": {"this_property": ["r²SCAN single point, 2 runs (32 atoms): 3 s (3×3×3 k-mesh) and 7 s (100 k-points) on 16 vCPUs (AMD EPYC).", "r²SCAN single point with band energies, 3 runs (32 atoms, 3×3×3 k-mesh): from 6 s (bands at 24 k-points) to 21 s (bands at 125 k-points) on 16 vCPUs, summing to 33 s.", "r²SCAN+SOC single point with band energies (32 atoms, 3×3×3 k-mesh, with a search for the band edges over many further k-points): 11 s on 16 vCPUs (AMD EPYC).", "Together these used 14 vCPU-minutes."]}}